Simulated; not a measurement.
{"formula": "PdCu2Zn2", "space_group": "Immm", "property": "optical response and colour of a metal", "method": {"name": "r²SCAN", "program": "dft", "known_error": "In our tests on 21 metals, its reflectance near 633 nm missed the measured one by 4 percentage points in the median, but by 19 to 28 in copper, TiN and AuAl₂, and in an earlier test by 38 in VN."}, "notes": ["The spectrum is that of independent particles, without local fields or spin–orbit coupling. The free electrons' damping isn't calculated, but taken as 0.1 eV. The transitions between bands are smeared by 0.1 eV, and their lifetimes, which would smooth peaks and dips, are left out.", "A reflectance is a flat surface's at normal incidence, and the colour is that of its mirror reflection in daylight. They and ε are means over polarisations. The film is free-standing and has that mean ε, and the sunlight is AM1.5G. The sphere is far smaller than the wavelength, and a value for a range is a mean over photon energy.", "r²SCAN puts the filled d bands of Cu too high, so any transitions from them begin too low, in a true metal by some tenths of an eV.", "The lowest plasmon is taken as the first energy at which ε₁ rises through zero with an ε₂ under 2, or under 5 if that zero is sharp. The strongest peak of energy loss can lie far higher. Over 8 eV ε₁ often grazes zero, so the plasmon can be many eV wide, and another zero could have counted. Its energy hasn't been tested against measurement."], "structure": {"cell": {"a": 2.682, "b": 4.086, "c": 11.869}, "sites": [["Pd", "2a", 0, 0, 0], ["Cu", "4j", 0.5, 0, 0.2146], ["Zn", "4i", 0, 0, 0.3971]], "relaxed_in": "r²SCAN", "starting_structure": "a calculated one from the Alexandria database"}, "values": {"unscreened_plasma_energy_of_free_electrons_eV": 7.52, "least_unscreened_plasma_energy_over_polarisations_eV": 6.43, "polarisation_of_plasmon_and_onset": "along b", "lowest_plasmon_eV": 13.77, "interband_onset_eV": null, "reflectance_percent": {"450 nm": 51, "550 nm": 62, "633 nm": 74, "650 nm": 75}, "permittivity_at_633_nm": {"ε1": -11, "ε2": 8.3}, "interband_ε2": {"0.5 eV": 66, "0.75 eV": 29, "1 eV": 20, "1.25 eV": 14, "1.5 eV": 8.9, "2 eV": 7.4, "3 eV": 9.2, "5 eV": 6.6}, "plasmonic_quality_−ε1/ε2_at_633_nm": 1.4, "colour_CIELAB": {"L*": 84, "a*": 6, "b*": 11, "C*": 12}, "sunlight_absorbed_by_an_opaque_piece_percent": 26, "daylight_through_a_10_nm_film_percent": 42, "width_of_hyperbolic_range_eV": 0.0, "absorption_of_a_small_sphere_in_water_um2_per_um3": {"400 to 700 nm": 24, "700 to 1350 nm": 3.4}, "mean_interband_ε2_from_800_to_2500_nm": 23}, "ground_state": {"method": "r²SCAN", "program": "dft", "energy_above_hull_meV_per_atom": 88, "magnetic_order": "none"}, "notes_on_the_results": {"notes": ["The free electrons' plasma energy is 7.52 eV (6.4 along a, 8.6 along b and 7.3 along c). The plasmon is given for light polarised along b, where the crystal conducts best. With the transitions between bands, the lowest plasmon lies at 13.77 eV, where that polarisation's ε₁ rises through zero and ε₂, with the free electrons' part, is 1.3.", "Up to 8 eV, the mean ε₂ of the transitions between bands has a local peak of 9.2 at 3.0 eV. For light polarised along b, the ε₂ of the transitions between bands is already over 1 at 0.3 eV, the lowest energy that is looked at, so no onset is given. A clear window, in which it stays under 1 just above the plasmon, is looked for only where the plasmon lies under 5 eV.", "At 633 nm, by axis, ε is −3.7 + 13i along a, −14 + 4.5i along b and −16 + 7.3i along c. Depending on the polarisation, it reflects 53% along a, 86% along b and 83% along c, a contrast of 33 points.", "The absorption of a small sphere of it in water has no strong, clear peak between 0.5 and 5 eV, but rises to 77 μm² per μm³ by 5 eV. The sphere's plasmon needs ε₁ near −3.5 and a small ε₂.", "From 7.22 eV to 7.51 eV, ε₁ is negative for one polarisation and positive for another, and that is the widest of several such stretches. But to count as hyperbolic it has to be larger in size than ε₂ in both, and no such range is 0.05 eV wide. Within that stretch it comes nearest at 7.40 eV, where ε is −0.90 + 3.9i along a, −0.17 + 3.2i along b and 0.22 + 3.6i along c.", "The remaining notes are on the crystal's structure and ground state.", "The crystal's relaxation began in space group C2/m with 5 atoms in the primitive cell, and ended within 0.03 Å of the higher symmetry of space group Immm."]}, "run_times": {"this_property": ["r²SCAN single point with independent-particle optics (5 atoms, 936 k-points, 468-point k-mesh for the optics, 69 bands, k·p interpolation between the k-points): 95 s on 4 vCPUs (Intel Xeon)."]}}